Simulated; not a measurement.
{"formula": "Cs2RuF6", "space_group": "I4/mmm", "property": "magnetic ground state among collinear orders", "method": {"name": "r²SCAN", "program": "dft", "known_error": "On insulators without a U in our tests, it told rightly whether a magnet has a net moment or is an antiferromagnet in 124 of 135, missed measured ordered moments by 0.4 μB on average, and gave an order to 9 of 22 that really have none. Its competing phases and elements may have used any of our builds. Put on one zero, their energies agreed within 0.13 meV per atom in nine of ten, but about one magnetic run in fifty ended in another state."}, "notes": ["The moments are spins alone, and a site's is that within a sphere whose radius is about 0.4 of its atom's shortest bond. That holds only a third to three quarters of a 4d or 5d ion's spin.", "A label such as F2 counts that element's sites, in the structure's order."], "caution": "Some of these results are doubtful; see the notes after them.", "structure": {"cell": {"a": 6.498, "c": 8.734}, "sites": [["Cs", "4d", 0, 0.5, 0.25], ["Ru", "2a", 0, 0, 0], ["F", "4e", 0, 0, 0.2166], ["F", "8h", 0.2119, 0.2119, 0]], "relaxed_in": "r²SCAN", "starting_structure": "a calculated one from the Alexandria database"}, "values": {"magnetic_order": "antiferromagnetic", "kind_of_order_is_decided_in_this_method": false, "net_moment_μB_per_formula_unit": 0.0, "site_moments_μB": {"Ru": [1.16, -1.16], "F2": [0.04, -0.04], "F1": [0.1, -0.1]}, "list_of_orders_from_another_structure_or_filling": [{"order": "the ground state's order (spins opposed in 7/12 of the Ru–Ru pairs at 6.38 Å)", "energy_meV_per_magnetic_atom": -206}, {"order": "spins opposed in 2/3 of the Ru–Ru pairs at 6.38 Å", "energy_meV_per_magnetic_atom": -184}, {"order": "spins opposed in half of the Ru–Ru pairs at 6.38 Å", "energy_meV_per_magnetic_atom": -62}, {"order": "parallel spins", "energy_meV_per_magnetic_atom": 0}]}, "ground_state": {"method": "r²SCAN", "program": "dft", "energy_above_hull_meV_per_atom": 0}, "notes_on_the_results": {"notes": ["By their coarse meshes of k-points, the list's energies can be several meV off.", "The crystal's relaxation began in space group Fm-3m with 9 atoms in the primitive cell, and didn't keep that symmetry.", "The magnetic order is undecided, since the lowest states are too close to rank with confidence. One of them has a net moment of 2.0 μB per formula unit, and the values are for another. Spins are opposed in half of the Ru–Ru pairs at 6.33 Å and in all at 6.35 Å. With its spins parallel, the net moment is 2.00 μB per formula unit, which counts the spin outside the spheres too.", "This is the lowest state found from nine collinear starts. The list's distances and energies, per Ru, are from rougher runs with fewer k-points, on the structure to which parallel spins first relaxed. With the two compared states relaxed and with the full k-points, this state lies 0.4 meV per Ru below parallel spins. The list leaves out the state without moments, which lies at +827. In the list, the states at −62 and 0 are metals.", "The starting structure's symmetry leaves electrons in a partly filled degenerate level, which this order's lower symmetry splits. Parallel spins weren't found with the same distortion, so the small difference between the two may hold more than a coupling of the spins.", "The list is from before parallel spins gained 236 meV per Ru, so its differences hold much of that gain, and aren't couplings of the spins.", "Without a U, the gap in r²SCAN of a compound with moments on an open d shell can be several times too narrow.", "The ground state leaves out spin–orbit coupling, which is strong on Ru, and can change or remove the moments, and with them the order and any gap."]}}